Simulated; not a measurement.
{"formula": "GaAlP2", "space_group": "P-4m2", "property": "point defect", "of": {"defect": "interstitial P"}, "method": {"name": "HSE06 supercell at one k-point, with the atoms held where r²SCAN left them after a search in PBEsol, and corrected for its size", "program": "VASP 6.6.1, with our DFT code for the band gap and the permittivities, and pydefect 0.10.1 for the correction", "known_error": "This sort of defect wasn't checked systematically, but donors' levels deeper than 0.1 eV were 0.3 eV from measured ones on average, and anion vacancies' 0.5 eV."}, "notes": ["Charges from +3 to −3 were calculated, in a supercell of 48 atoms whose images lie 10.2 Å apart. There, at one mean-value k-point, away from Γ, VASP relaxed 24 defect structures with PBEsol, and then, with r²SCAN, the best at each charge that the defect held. A relaxation stops, often at its first step in the second functional, once it is predicted to gain under 4 meV more in the first or 8 meV in the second, and that gain is counted. One that runs out of steps may have up to 50 meV left. The size correction (after Kumagai and Oba) uses a static permittivity of 10.4 to 10.5 by axis.", "Only its likeliest places were calculated, so a lower one may have been missed. Only the nearest neighbours are listed, so longer bonds may be left out.", "The remaining notes are on the crystal's structure and ground state.", "The gap in r²SCAN is typically 20 to 30% too narrow, by our tests."], "caution": "Some of these results are doubtful; see the notes after them.", "structure": {"cell": {"a": 3.867, "c": 5.464}, "sites": [["Ga", "1a", 0, 0, 0], ["Al", "1c", 0.5, 0.5, 0.5], ["P", "2g", 0, 0.5, 0.2501]], "relaxed_in": "r²SCAN", "starting_structure": "a calculated one from the Materials Project"}, "values": {"host_band_gap_eV": 2.29, "stable_charges": [1, -1], "further_charges_may_be_stable": true, "transition_levels": [{"charges": "+1/-1", "above_valence_band_eV": 1.35, "below_conduction_band_eV": 0.93}]}, "ground_state": {"method": "r²SCAN", "program": "our DFT code", "energy_above_hull_meV_per_atom": 4, "magnetic_order": "none"}, "notes_on_the_results": {"notes": ["VASP then ran HSE06 on five of the defect's structures and on the perfect cell, with the atoms held. Those are the states that were stable in r²SCAN or might become so, and the hybrid hasn't tested any other charge. The valence-band top is the perfect cell's highest level, moved by r²SCAN's step from its k-point to the true top, and the gap of 2.3 eV is HSE06's by our DFT code.", "As the Fermi level rises through the gap, the defect's charge goes from +1 to −1. (+1/−1) lies 1.35 eV above the valence-band top and 0.93 eV below the conduction-band bottom. It takes more than one electron at once, but there the charge 0 lies 0.05 eV higher, so near that a negative U isn't shown.", "Counting from the valence-band top, the study from r²SCAN's energies, in the same gap, has (+3/+1) at 0.01 eV; (+1/−1) at 1.32 eV.", "At a charge of −1, it has 1 P at 2.14 Å and 2 Al at 2.20 to 2.37 Å, and one P atom has moved 0.9 Å away from it. At a charge of +1, it has 2 P at 2.20 Å and 1 Ga at 2.21 Å, and one Ga atom has moved 1.0 Å away from it.", "Another form of this crystal is 1 meV per atom lower, so this one may be unstable to a distortion that this supercell can't hold."]}, "run_times": {"this_property": ["Our DFT code, r²SCAN single point (4 atoms, 108 k-points): 3 s on 4 vCPUs (AMD EPYC 9R45).", "Our DFT code, HSE06 single point with band energies (4 atoms, 108 k-points, bands at 1 k-point): 12 s on 16 vCPUs (Intel Xeon).", "Our DFT code, r²SCAN single point with band energies (4 atoms, 216 k-points, bands at 4 k-points): 5 s on 4 vCPUs (Intel Xeon 6975P-C).", "Our DFT code, r²SCAN DFPT Γ-point phonons, permittivity and Born charges with their ground state (4 atoms, 245 k-points, 700-point k-mesh for the density and further k-points of its own for the field's response): 22 s on 4 vCPUs (Intel Xeon 6975P-C).", "pydefect, finite-size charge corrections, 31 runs: 2 to 3 s each on 4 vCPUs, summing to 80 s.", "Its runs, timed or not, include those on the perfect crystal, and the semilocal search for the defect's structures."]}}